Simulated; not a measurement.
{"formula": "Y6Ru2Bi", "space_group": "Immm", "property": "plasma frequency and Fermi velocity", "method": {"name": "r²SCAN", "program": "The DFT code and BoltzTraP2 26.3.1", "known_error": "In our tests on 28 metals, its plasma frequencies missed the measured ones by 13% in the median and were mostly too high, most of all in the magnets Fe and FeSn, at 1.7 and 2.6 times the measured."}, "notes": ["BoltzTraP2 interpolated the bands from 512 irreducible k-points. The sums over the Fermi surface are at 300 K, without spin–orbit coupling. The plasma frequency is Drude's, unscreened. All electrons are taken to have one mean free path λ, which isn't calculated. Correlations that make electrons heavier are left out.", "These are the figures of the magnetic order that is given, and can change much with that order."], "caution": "The crystal's structure or ground state is in some doubt; see the notes after the results.", "structure": {"cell": {"a": 9.557, "b": 9.797, "c": 10.304}, "sites": [["Y", "8l", 0, 0.288, 0.2369], ["Y", "8m", 0.1827, 0, 0.1711], ["Y", "8n", 0.285, 0.3183, 0], ["Ru", "4g", 0, 0.1681, 0], ["Ru", "4i", 0, 0, 0.3777], ["Bi", "2b", 0, 0.5, 0.5], ["Bi", "2d", 0.5, 0, 0.5]], "relaxed_in": "r²SCAN", "starting_structure": "a calculated one from the Alexandria database"}, "values": {"plasma_frequency_eV": 1.65, "rms_fermi_velocity_1e5_m_per_s": 2.02, "resistivity_times_mean_free_path_1e-16_ohm_m2": 40.9, "lowest_plasma_frequency_eV": 1.55, "highest_plasma_frequency_eV": 1.71, "resistivity_times_mean_free_path_along_best_axis_1e-16_ohm_m2": 34.7, "resistivity_times_mean_free_path_along_worst_axis_1e-16_ohm_m2": 50.1, "spin_polarisation_of_current_percent": -8}, "ground_state": {"method": "r²SCAN", "program": "dft", "energy_above_hull_meV_per_atom": 56, "magnetic_order": "ferromagnetic", "kind_of_order_is_decided_in_this_method": false}, "notes_on_the_results": {"notes": ["The plasma frequency is 1.71 eV along c, 1.67 along a and 1.55 along b, with a root mean square of 1.65.", "The resistivity times λ is 34.7 × 10⁻¹⁶ Ω m² along a, 40.5 along c and 50.1 along b, with a harmonic mean of 40.9.", "The mean plasma frequency is 1.12 eV for the majority spin and 1.21 eV for the minority spin, which add in squares. In these sums the two spins have 0.33 and 0.35 states per eV and atom, with root-mean-square velocities of 1.97 and 2.07 × 10⁵ m/s. With one relaxation time, the current's spin polarisation is 8%, in favour of the minority spin.", "The remaining notes are on the crystal's structure and ground state.", "The magnetic order is undecided, since no order with opposed spins was tried. DFT often gives a metal weak moments that the real one lacks, so this one's may not be real."]}, "run_times": {"this_property": ["r²SCAN single point with band energies, 8 runs (18 atoms, 192 k-points, spin-polarised): from 1.9 min (bands at 38 k-points) to 8.2 min (bands at 320 k-points) on 16 vCPUs (Intel Xeon), summing to 32 min.", "BoltzTraP2, band interpolation and Boltzmann transport, 4 runs (18 atoms, 17 bands): from 4 s (38 irreducible k-points) to 5 s (512 irreducible k-points) on 4 vCPUs (AMD EPYC), summing to 18 s.", "Together these used 8.5 vCPU-hours."]}}